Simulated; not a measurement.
{"formula": "Hf2TiPt4Sb4", "space_group": "I-42m", "property": "lattice thermal conductivity", "of": {"temperature_K": 300}, "method": {"name": "the phonons' Boltzmann equation with three-phonon, four-phonon and isotope scattering, and wave-like tunnelling between branches, on forces from r²SCAN", "program": "The DFT code, phono3py 4.13 and FourPhonon 1.3, with our own scripts for the force constants", "known_error": "In our test of r²SCAN near 300 K on 44 crystals that are bonded in three dimensions, it lay typically 13% above single crystals' measured values and 50% above polycrystals', and one in ten was off by a factor of 2."}, "notes": ["Hf and Ti are ordered here on sites with like surroundings, over which a real sample may mix them at random. The conductivity is the ordered model's. Scattering by disorder is left out, so the disordered alloy's may be several times lower, above all where it mixes unlike masses.", "The conductivity is a mean over directions, for the perfect lattice as it is at 0 K, whether or not that survives to this temperature.", "The force constants were fitted to the forces in 126 randomly displaced supercells, with Born charges found by perturbation theory with r²SCAN.", "The strongest bonds set the cubic forces' share, which says little of a loosely held atom.", "The carriers' medians are weighted by the heat that each mode carries, and that of the free path needn't be the product of the other two. These medians follow whichever modes still carry the heat, so more scattering can raise them.", "Branches are counted from the lowest at each wavevector.", "The phonons' mesh has 810 wavevectors, and a listed mode's share of the heat is that of all its equivalent wavevectors together. The modes nearest Γ also stand for the longer waves that the mesh misses, so their shares, and those of the lowest frequencies, depend on the mesh.", "Tunnelling between branches is in the conductivity, and is left out of the shares of the heat and of the medians.", "The grains' walls are taken to scatter every phonon. The values by axis within one grain include tunnelling.", "An element's sites are numbered in the order in which the structure lists them.", "Wavevectors q are in the reciprocal axes of the conventional cell.", "The values leave out spin–orbit coupling."], "caution": "The crystal's structure or ground state is in some doubt; see the notes after the results.", "structure": {"cell": {"a": 6.305, "c": 12.387}, "sites": [["Hf", "4d", 0, 0.5, 0.25], ["Ti", "2a", 0, 0, 0], ["Pt", "8i", 0.2299, 0.2299, 0.1284], ["Sb", "4c", 0, 0.5, 0], ["Sb", "4e", 0, 0, 0.2685]], "relaxed_in": "r²SCAN", "starting_structure": "a calculated one from the Open Quantum Materials Database"}, "values": {"conductivity_W_per_m_K": 10, "conductivity_by_axis_W_per_m_K": {"a": 11, "b": 11, "c": 9.6}, "isotopically_pure_conductivity_W_per_m_K": 10, "conductivity_in_100_nm_grains_W_per_m_K": 4.8, "conductivity_by_axis_within_one_100_nm_grain_W_per_m_K": {"a": 5.3, "b": 5.3, "c": 3.9}, "frequency_below_which_heat_is_carried_in_100_nm_grains_cm-1": {"50%": 57, "90%": 123}, "percent_of_heat_by_the_lowest_three_branches_in_100_nm_grains": 64, "lattice_thermal_diffusivity_mm2_per_s": 5.8, "isochoric_heat_capacity_MJ_per_m3_K": 1.77, "heat_carriers": {"median_free_path_nm": 110, "median_speed_km_per_s": 2.1, "median_lifetime_ps": 45, "percent_of_heat_capacity_that_carries_half_the_heat": 1.1}, "frequency_below_which_heat_is_carried_cm-1": {"50%": 42, "90%": 91}, "percent_of_heat_by_frequency_cm-1": {"0 to 20": 16, "20 to 40": 31, "40 to 60": 26, "60 to 80": 12, "80 to 100": 7, "100 to 120": 2, "120 to 140": 2, "over 140": 3}, "percent_of_heat_by_branch": {"1": 30, "2": 22, "3": 29, "4": 3, "5": 2, "6": 2, "7 to 33": 12}, "modes_that_carry_the_most_heat": [{"branch": 3, "at": "q = (1/9, 0, 0)", "equivalent_wavevectors": 4, "frequency_cm-1": 24, "speed_km_per_s": 4.0, "lifetime_ps": 220, "percent_of_heat": 5.4}, {"branch": 3, "at": "q = (1/9, 0, 1/5)", "equivalent_wavevectors": 8, "frequency_cm-1": 33, "speed_km_per_s": 4.0, "lifetime_ps": 85, "percent_of_heat": 3.5}, {"branch": 1, "at": "q = (1/9, 0, 1/5)", "equivalent_wavevectors": 8, "frequency_cm-1": 15, "speed_km_per_s": 1.9, "lifetime_ps": 360, "percent_of_heat": 3.5}, {"branch": 3, "at": "q = (0, 0, 1/5)", "equivalent_wavevectors": 2, "frequency_cm-1": 22, "speed_km_per_s": 4.0, "lifetime_ps": 280, "percent_of_heat": 3.1}, {"branch": 1, "at": "q = (1/9, 0, 0)", "equivalent_wavevectors": 4, "frequency_cm-1": 13, "speed_km_per_s": 2.3, "lifetime_ps": 290, "percent_of_heat": 2.4}, {"branch": 1, "at": "q = (1/9, 1/9, 1/5)", "equivalent_wavevectors": 8, "frequency_cm-1": 20, "speed_km_per_s": 2.0, "lifetime_ps": 180, "percent_of_heat": 1.7}, {"branch": 3, "at": "q = (1/9, 1/9, 1/5)", "equivalent_wavevectors": 8, "frequency_cm-1": 42, "speed_km_per_s": 4.0, "lifetime_ps": 44, "percent_of_heat": 1.6}, {"branch": 2, "at": "q = (1/9, 0, 1/5)", "equivalent_wavevectors": 8, "frequency_cm-1": 19, "speed_km_per_s": 2.3, "lifetime_ps": 110, "percent_of_heat": 1.6}], "heat_capacity_weighted_anharmonic_linewidth_percent_of_frequency": 0.45, "cubic_forces_at_classical_thermal_displacements_percent_of_harmonic": 15, "four_phonon_percent_of_heat_carrying_phonons_scattering": 3, "tunnelling_percent_of_conductivity": 1}, "ground_state": {"method": "r²SCAN", "program": "dft", "energy_above_hull_meV_per_atom": 4, "magnetic_order": "none"}, "notes_on_the_results": {"notes": ["The conductivity would be 4% higher without four-phonon scattering, and unchanged in the relaxation-time approximation.", "Our own correction for the longest sound waves, which phono3py's mesh samples poorly, gives 12% of the conductivity.", "By the fitted force constants, the lowest optical mode at Γ is 91 cm⁻¹, with 64% of its kinetic energy on Pt, 22% on Sb (20% on Sb1) and 14% on Hf; and the lowest mode of the waves that double the cell, at the zone-boundary point q = (0, 0, 1), is 49 cm⁻¹, moving the atoms mostly perpendicular to c, with 45% of its kinetic energy on Pt, 29% on Hf and 26% on Sb (16% on Sb2 and 10% on Sb1). A mode can be low because its atoms are heavy, so these shares needn't show which atom is held most loosely.", "A separate calculation of its harmonic spectrum, by frozen waves, found no imaginary mode at its own wavevectors.", "The remaining notes are on the crystal's structure and ground state.", "Without spin–orbit coupling, a narrow gap in r²SCAN of a compound of Sb, Te, Hg or Tl can be too wide as well as too narrow."]}, "run_times": {"this_property": ["Drawing of randomly displaced supercells: 2 s on 4 vCPUs (AMD EPYC).", "r²SCAN single point, 118 runs: from 12 s (33 atoms, 12 k-points) to 53 s (55 atoms, 12 k-points) on 16 vCPUs, summing to 44 min.", "r²SCAN single point, 12 runs (33 atoms, 9 k-points): 31 to 41 s each on 4 vCPUs (AMD EPYC), summing to 7.4 min.", "r²SCAN DFPT permittivity and Born charges with their ground state (11 atoms, 5×5×5 k-mesh, further k-points of its own for the field's response): 41 s on 16 vCPUs (AMD EPYC).", "phono3py and FourPhonon, phonon Boltzmann transport with three-phonon scattering and randomly sampled four-phonon processes, after a fit of force constants to given forces (11 atoms, 810 three-phonon q-points): 4.8 min on 16 vCPUs (AMD EPYC).", "Together these used 14 vCPU-hours."]}}